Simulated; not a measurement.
{"formula": "FrRa2Ni2F9", "space_group": "R3m", "property": "band gap", "method": {"name": "HSE06, without phonons or spin–orbit coupling, but for the values that name the coupling", "program": "dft", "known_error": "In our tests on 44 magnetic insulators of 3d metals, HSE06 missed the measured gap, mostly an edge of absorption, by 0.7 eV on average, and was usually too wide."}, "notes": ["The least direct gap is taken within one spin.", "Excitations within a partly filled d shell can absorb light far below this gap.", "That is with the moments along c, and is only an estimate, since a magnet's band edges may be other states in the two methods.", "Coordinates of k are in the reciprocal axes of the conventional cell.", "The remaining notes are on the crystal's structure and ground state.", "Nearly all the compounds of Fr and Ra from which the hull is built are copies of like elements' compounds, so a missing competing phase is likelier than usual.", "r²SCAN+U can choose the wrong magnetic order, or give one to a crystal that really has none."], "values": {"band_gap_eV": 6.29, "gap_type": "indirect", "valence_top_at": "zone-boundary point k = (0, 0, 1.5)", "conduction_bottom_at": "zone-boundary point k = (0.5, 0, 0.5)", "least_direct_gap_eV": 6.35, "least_direct_gap_at": "zone-boundary point k = (0.5, 0, 0.5)", "band_gap_with_spin_orbit_eV": 6.07, "sizes_of_the_largest_moments_within_atomic_spheres_μB": {"Ni": 1.75}}, "structure": {"cell": {"a": 5.947, "c": 21.833}, "sites": [["Fr", "3a", 0, 0, 0], ["Ra", "3a", 0, 0, 0.2146], ["Ra", "3a", 0, 0, 0.4208], ["Ni", "3a", 0, 0, 0.6034], ["Ni", "3a", 0, 0, 0.8267], ["F", "9b", 0.16, 0.84, 0.5436], ["F", "9b", 0.1675, 0.8325, 0.3155], ["F", "9b", 0.1631, 0.8369, 0.7803]], "relaxed_in": "r²SCAN+U (U = 2.4 eV on Ni)", "starting_structure": "a guess, made by putting other elements into another crystal's structure, with its cell estimated from like compounds, by learned potentials and a fit to DFT's volumes"}, "ground_state": {"method": "r²SCAN+U", "program": "dft", "energy_above_hull_meV_per_atom": 16, "band_gap_eV": 5.09, "band_gap_with_spin_orbit_eV": 4.88, "magnetic_order": "ferrimagnetic"}, "notes_on_the_results": {"notes": ["Both edges belong to the spin of the negative moments.", "The gap with spin–orbit coupling is HSE06's, less the 0.22 eV that the coupling takes from the gap in r²SCAN+U on this structure.", "The remaining notes are on the crystal's structure and ground state.", "Its opposed Ni moments are equal, as in an antiferromagnet, and it counts as ferrimagnetic only because no symmetry relates their sites."]}, "run_times": {"this_property": ["HSE06 single point with band energies (14 atoms, 25 k-points, bands at 3 k-points, spin-polarised): 1.8 min on 32 vCPUs (AMD EPYC)."]}}